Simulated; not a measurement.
{"material": "amorphous Sb₁₄Sn₁₀Te₇₆", "nominal_atomic_percent": {"Sb": 14.0, "Sn": 10.0, "Te": 76.0}, "how_its_cells_were_made": "A learned potential (a NEP) cooled 6 melts of about 100 atoms (starting temperature 1200 K) at 0.7 to 2.1 K/ps, under 0.3 GPa, and another, PET-MAD, annealed them. VASP, in r²SCAN+rVV10 without spin, then relaxed each glass's atoms and volume at 0 K. The melts were cooled under a load, which was chosen to bring six trial glasses near their measured densities. So fast a quench leaves more disorder than a real glass has, and the composition may really crystallise or unmix.", "cells": 6, "density": {"method": "The volume that VASP's r²SCAN+rVV10 gave after the learned potential's quench.", "known_error": "It was about 4% under the measured density in 32 chalcogenide glasses and films.", "g_per_cm3": 5.91}, "thermal_conductivity": {"method": "Calculated by the harmonic theory of Allen and Feldman, in r²SCAN+rVV10 without spin, by our plane-wave PAW DFT code. That relaxed each cell's atoms again at its volume, to 0.003 eV/Å, and found its force constants by perturbation theory, at 300 eV and Γ. They were interpolated to 4×4×4 wavevectors. The long-ranged forces of the Born charges are left out in every cell, where the filled and empty levels at that k-point, which may be a defect's, lie within 0.5 eV, and the levels there are smeared by 0.05 eV. A mode's diffusivity sums its couplings to the others by the heat flux, and we gave that sum's delta function a Gaussian's standard deviation of 0.25 to 0.26 meV, which is four spacings of the lower half of the modes. The modes have Bose–Einstein statistics, and the structure is frozen at every temperature. Anharmonicity, the long free paths of sound waves, any electrons' heat and a film's interfaces are left out.", "known_error": "It usually reads low, and it failed its check on changes. For about 35 chalcogenide glasses and films at room temperature, it gave a median of about 0.75 of the measured value, and 0.6 to 1.15 for eight in ten. Most bulk selenides read about 0.7, as did Ge₂Sb₂Te₅, the best-measured film, while one laboratory's films and two Te-rich glasses mostly read high. It followed the changes among bulk Ge–Ga–Se glasses, but among like tellurides it did worse than assuming none. Other temperatures are unchecked, and many such glasses soften or crystallise below 600 K.", "numerical_tests": "In tests on about ten chalcogenide cells, another k-point moved the value at 300 K by up to 4%, and the recommended 500 eV by about 1% at most. Leaving out the Born charges' forces lowered it by 2 to 6%. VASP's force constants, with our own sum, gave 7% more in one cell. Twice the atoms moved GeSe₂'s by −1 ± 3%.", "cautions": ["Some of these results are doubtful; see the notes after them."], "at_300_k_w_per_m_k": 0.159, "its_standard_error_over_the_cells": 0.004, "by_cell_at_300_k_w_per_m_k": {"1": 0.158, "2": 0.147, "3": 0.165, "4": 0.153, "5": 0.175, "6": 0.153}, "thermal_diffusivity_at_300_k_mm2_per_s": 0.138, "by_temperature_w_per_m_k": {"100 K": 0.149, "150 K": 0.155, "200 K": 0.157, "250 K": 0.158, "300 K": 0.159, "400 K": 0.159, "500 K": 0.159, "600 K": 0.16}, "notes_on_the_results": {"cautions": ["In cells 1 and 4, some interpolated modes away from Γ are imaginary, and are left out."]}}, "minimum_thermal_conductivity": {"method": "Cahill and Pohl's formula, for comparison, with the speeds of sound from Voigt's averages of VASP's r²SCAN+rVV10 elastic constants. For those a learned potential proposed how the ions follow a strain.", "known_error": "It reads high. For about 35 chalcogenides, the value at 300 K was a median 1.3 times the measured one, and 1.1 to 2.1 for eight in ten. Such cells' Young's moduli average about 14% under the measured ones, so the speeds are probably a little low.", "longitudinal_and_transverse_speeds_km_per_s": [2.25, 1.19], "at_300_k_w_per_m_k": 0.24, "at_high_temperature_w_per_m_k": 0.24}, "thermodynamics": {"method": "Our harmonic sums over the same r²SCAN+rVV10 modes of our DFT code, at constant volume.", "known_error": "They weren't checked against measurements. They leave out anharmonicity, expansion, the glass transition and the configurational entropy.", "heat_capacity_j_per_g_k": {"100 K": 0.171, "150 K": 0.185, "200 K": 0.19, "250 K": 0.193, "300 K": 0.195, "400 K": 0.196, "500 K": 0.197, "600 K": 0.197}, "vibrational_entropy_at_300_k_j_per_k_and_mole_of_atoms": 51.6, "zero_point_energy_mev_per_atom": 16.0}, "vibrations": {"method": "Our sums over the same harmonic r²SCAN+rVV10 modes and Allen–Feldman diffusivities of our DFT code, with the cells pooled. A participation ratio is 1 where all atoms share a mode's energy equally.", "known_error": "They weren't checked against measurements. In four cells of various glasses, VASP's wavenumbers agreed within about 5 cm⁻¹ (root mean square). So small a cell describes the lowest band poorly, and overstates a localised mode's participation ratio.", "columns": ["per cent of the modes", "their mean diffusivity in mm²/s", "per cent of the conductivity at 300 K", "their mean participation ratio at Γ"], "by_wavenumber_per_cm": {"0 to 20": [3.9, 0.486, 14.1, 0.43], "20 to 40": [13.8, 0.268, 27.3, 0.51], "40 to 60": [17.4, 0.186, 23.8, 0.51], "60 to 80": [16.0, 0.13, 15.3, 0.43], "80 to 100": [11.7, 0.081, 6.9, 0.29], "100 to 120": [9.7, 0.065, 4.6, 0.25], "120 to 140": [10.6, 0.057, 4.4, 0.26], "140 to 160": [10.4, 0.04, 2.9, 0.21], "160 to 180": [5.8, 0.015, 0.6, 0.09], "180 to 200": [0.5, 0.001, 0.0, 0.03]}}, "notes_on_the_results": {"remarks": ["3 of the 6 melts showed Bragg peaks at first, and ended amorphous only when cooled again, faster."]}, "run_times": ["r²SCAN+rVV10 relaxation, perturbation theory and Allen–Feldman sums in our DFT code, 6 runs (100 atoms): 2,856 to 3,218 s each on 16 vCPUs (AMD EPYC)."]}